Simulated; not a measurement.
{"formula": "Ca3Ag6In5", "space_group": "Immm", "property": "plasma frequency and Fermi velocity", "method": {"name": "r²SCAN", "program": "The DFT code and BoltzTraP2 26.3.1", "known_error": "In our tests on 28 metals, its plasma frequencies missed the measured ones by 13% in the median and were mostly too high, most of all in the magnets Fe and FeSn, at 1.7 and 2.6 times the measured."}, "notes": ["BoltzTraP2 interpolated the bands from 2022 irreducible k-points. The sums over the Fermi surface are at 300 K, without spin–orbit coupling. The plasma frequency is Drude's, unscreened. All electrons are taken to have one mean free path λ, which isn't calculated. Correlations that make electrons heavier are left out."], "values": {"plasma_frequency_eV": 4.3, "rms_fermi_velocity_1e5_m_per_s": 6.2, "resistivity_times_mean_free_path_1e-16_ohm_m2": 17.7, "lowest_plasma_frequency_eV": 3.98, "highest_plasma_frequency_eV": 4.66, "resistivity_times_mean_free_path_along_best_axis_1e-16_ohm_m2": 15.0, "resistivity_times_mean_free_path_along_worst_axis_1e-16_ohm_m2": 19.7}, "structure": {"cell": {"a": 4.76, "b": 9.854, "c": 13.745}, "sites": [["Ca", "2a", 0, 0, 0], ["Ca", "4i", 0, 0, 0.3082], ["Ag", "4h", 0, 0.19, 0.5], ["Ag", "8l", 0, 0.2756, 0.1228], ["In", "2d", 0.5, 0, 0.5], ["In", "8l", 0, 0.3516, 0.327]], "relaxed_in": "r²SCAN", "starting_structure": "a calculated one from the Alexandria database"}, "ground_state": {"method": "r²SCAN", "program": "dft", "energy_above_hull_meV_per_atom": 19, "magnetic_order": "none"}, "notes_on_the_results": {"notes": ["The plasma frequency is 4.66 eV along a, 4.23 along b and 3.98 along c, with a root mean square of 4.30. On their own k-mesh, these sums have 0.42 states per eV and atom at the Fermi level.", "The resistivity times λ is 15.0 × 10⁻¹⁶ Ω m² along a, 19.0 along b and 19.7 along c, with a harmonic mean of 17.7."]}, "run_times": {"this_property": ["r²SCAN single point with band energies, 11 runs (14 atoms, 135 k-points): from 7 s (bands at 54 k-points) to 61 s (bands at 320 k-points) on 16 vCPUs, summing to 5.3 min.", "BoltzTraP2, band interpolation and Boltzmann transport, 5 runs (14 atoms, 9 bands): from 5 s (54 irreducible k-points) to 24 s (2,022 irreducible k-points) on 4 vCPUs (AMD EPYC), summing to 51 s.", "Together these used 89 vCPU-minutes."]}}